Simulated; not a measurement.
{"property": "migration barrier, by several methods", "host": "GeO2", "host_structure": "rutile", "defect": "interstitial Ag", "charge": 2, "unpaired_electrons": 1, "definition": "The highest point of the lowest path that was found on which the guest can travel without end in at least one direction, counted from the defect's lowest form (a form is a relaxed local minimum), at a fixed charge and spin. As for diffusion in equilibrium, the path needn't pass through that form, though a guest that starts there has to get out of it first. The guest may take a host atom's site while that atom stays beside it (within 3.3 Å for the lowest form, unless the path has a lower one, and about 4.7 Å on the way, or 0.3 Å more in the larger cell). It leaves out the energy to form the defect, and any trapping at others. That path is r²SCAN's, for travel along [0 0 1]. A rough first look in r²SCAN tried the charges +2, +1 and 0, and set aside 0, for which it had no lowest form that held its carriers. This one was taken as the lowest of the rest over part of the gap. It needn't be the stable one at a given Fermi level.", "in_every_method": "The structures are r²SCAN's, in fixed supercells on the host's r²SCAN lattice, and the other methods' values are at those. A method shares the doubts of those that it builds on. There is no zero-point, thermal or spin–orbit term, and the two functionals have no added dispersion term. The number of unpaired electrons is held. A charged cell has a uniform background, and no correction, which would nearly cancel in a barrier.", "check_against_measurements": "The only measured barriers of interstitials in oxides were of H, Li and He in TiO₂, SnO₂ and In₂O₃. The methods agreed far better with each other than with those. The search can miss a lower form or path, which no later method would mend, and a measured barrier can include trapping or be along a harder direction.", "methods": [{"method": "r²SCAN", "program": "dft", "how": "Plane-wave PAW DFT, on the host's r²SCAN lattice, with the supercell fixed and all atoms free. Forms were relaxed from many starts and joined by climbing-image elastic bands, in r²SCAN at 420 eV, in 96 sites with one mean-value k-point. The search then went on from its low forms and hops in 288 sites with one mean-value k-point. In all it took 90 relaxations and 50 bands in r²SCAN. r²SCAN's barrier is from single points on the deciding structures, at 520 eV with 2×2×2 k-points. Those runs were made earlier, and aren't among the times below.", "known_error": "It missed 5 measured barriers in oxides by 0.42 eV on average (at worst 1.16 too low).", "barrier_eV": 0.31}, {"method": "HSE06", "program": "dft", "how": "r²SCAN's value, plus the change from r²SCAN to HSE06 in self-consistent single points, in 96 sites at 520 eV with one mean-value k-point.", "known_error": "It missed 5 measured barriers in oxides by 0.44 eV on average (at worst 1.17 too low).", "barrier_eV": 0.34}, {"method": "RPA+ on r²SCAN's orbitals", "program": "dft", "how": "r²SCAN's value, plus the change from r²SCAN to exact exchange with random-phase correlation and a local short-range correction, evaluated once on r²SCAN's orbitals. That is for the whole cell of 96 sites at 500 eV, without the cores' correlation, at the one k-point (½, ½, 0).", "known_error": "It missed 5 measured barriers in oxides by 0.47 eV on average (at worst 1.16 too low). Another k-point moved its change by up to 0.24 eV in a test with a small gap, and by 0.03 or less in four others.", "barrier_eV": 0.31, "each_run_with_its_scf": ["34.4 minutes on 32 vCPUs, with 35 GiB", "45.8 minutes on 32 vCPUs, with 35 GiB"]}, {"method": "RPA+ on HSE06's orbitals", "program": "dft", "how": "HSE06's value, plus the change from HSE06 to exact exchange with random-phase correlation and a local short-range correction, evaluated once on HSE06's orbitals. That is for the whole cell of 96 sites at 500 eV, without the cores' correlation, at the one k-point (½, ½, 0).", "known_error": "It missed 5 measured barriers in oxides by 0.47 eV on average (at worst 1.16 too low). Other k-points moved its change by up to 0.05 eV in five hops in Si and Ge.", "barrier_eV": 0.32, "each_run_with_its_scf": ["29.9 minutes on 60 vCPUs, with 50 GiB", "48.2 minutes on 60 vCPUs, with 50 GiB"]}, {"method": "CCSD(T) embedded in RPA+", "program": "dft", "how": "The value in RPA+ on HSE06's orbitals, plus the change when coupled cluster with singles, doubles and perturbative triples replaces it for 49 electrons on and around 1 Ag and 4 O, in the same cell and at the same k-point. It keeps about 8 to 11 virtual natural orbitals for each occupied one, with an MP2 correction for more. The rest of the crystal stays in RPA+.", "known_error": "It missed 5 measured barriers in oxides by 0.46 eV on average (at worst 1.13 too low). A larger region or more virtual orbitals moved it by up to 0.03 eV in five simple closed-shell hops.", "barrier_eV": 0.33, "each_run_with_its_scf_and_rpa": ["113.2 minutes on 60 vCPUs, with 57 GiB", "104.7 minutes on 60 vCPUs, with 57 GiB"]}], "warnings_in_those_runs": {"correlation_precision": "With these settings, the correlated method runs partly below double precision."}, "structures": {"about": "r²SCAN's places in the smaller cell, in Å, of the atoms near the change, at the minimum and then at the saddle, where like atoms are paired by nearness. The saddle needn't lie beside the minimum, so the arrows needn't show a single hop, and an atom's periodic image may be nearer to the guest than the place that is shown. A star marks CCSD(T)'s region.", "unit_cell_ang": [[4.41, 0.0, 0.0], [0.0, 4.41, 0.0], [0.0, 0.0, 2.87]], "supercell_ang": [[0.0, 8.821, 5.74], [8.821, 0.0, -5.74], [0.0, 8.821, -5.74]], "atoms": ["Ag* 0.00 0.00 0.00 → 0.00 0.00 0.71", "O* 1.01 1.68 0.00 → 1.02 1.63 0.01", "O* -1.02 -1.68 0.00 → -1.02 -1.63 0.01", "O* -1.46 0.93 1.40 → -1.63 1.02 1.42", "O* 1.46 -0.94 1.41 → 1.62 -1.02 1.42", "O 1.46 -0.94 -1.41 → 1.36 -0.84 -1.36", "O -1.46 0.93 -1.41 → -1.37 0.84 -1.36", "Ge 2.53 -0.10 0.00 → 2.50 -0.07 -0.03", "Ge -2.54 0.09 0.00 → -2.50 0.07 -0.03", "Ge -0.03 -2.40 1.46 → -0.07 -2.50 1.46", "Ge 0.02 2.40 1.46 → 0.07 2.50 1.46", "O -0.84 -1.35 2.81 → -0.84 -1.36 2.79", "O 0.83 1.35 2.81 → 0.83 1.36 2.79", "Ge 0.02 2.39 -1.47 → 0.01 2.27 -1.45", "Ge -0.03 -2.40 -1.47 → -0.02 -2.27 -1.45", "Ge -2.21 0.01 2.87 → -2.27 0.01 2.87", "Ge 2.20 -0.01 2.87 → 2.27 -0.02 2.87", "O 0.83 1.35 -2.82 → 0.84 1.34 -2.85", "O -0.84 -1.35 -2.82 → -0.85 -1.35 -2.85", "O -0.88 3.12 0.00 → -0.86 3.11 0.00", "O 0.88 -3.13 0.00 → 0.86 -3.12 0.00"]}, "run_times": ["r²SCAN single point, in the DFT code, 2 runs (97 atoms): 16 s each on 16 vCPUs (AMD EPYC).", "HSE06 single point, in the DFT code, 2 runs (97 atoms): 101 to 103 s each on 16 vCPUs (AMD EPYC).", "RPA+ single point on r²SCAN's orbitals, in the DFT code, 2 runs (97 atoms): 2,064 to 2,752 s each on 32 vCPUs (AMD EPYC).", "RPA+ single point on HSE06's orbitals, in the DFT code, 2 runs (97 atoms): 1,797 to 2,895 s each on 60 vCPUs (AMD EPYC, Intel Xeon).", "CCSD(T) within RPA+ single point on HSE06's orbitals, in the DFT code, 2 runs (97 atoms): 6,282 to 6,794 s each on 60 vCPUs (Intel Xeon)."]}